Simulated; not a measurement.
{"formula": "Sr2LaPd2", "space_group": "P4/mbm", "property": "electric field gradients and quadrupole couplings", "method": {"name": "r²SCAN", "program": "our DFT code", "known_error": "In our tests on 74 crystals, 83 quadrupole couplings of various elements lay typically 10% from the measured ones, and within 25% four times in five, though small ones can be far off."}, "notes": ["The gradients are for atoms at rest. Vzz is the tensor's principal value of largest size. A coupling is the size of eQVzz/h, for the isotope's tabulated quadrupole moment Q (Stone, IAEA, INDC(NDS)-0833, 2021).", "The gradient at Pd is what is left of large parts that cancel. In our repeats of gradients over 0.3 × 10²¹ V/m² that passed our other checks, our DFT code's and VASP's sizes differed by over a quarter at 3 of 36 sites of Pd and 12 of 55 of Pt."], "caution": "Some of these results are doubtful; see the notes after them.", "values": {"sites": {"Sr": {"Vzz_1e21_V_per_m2": 4.84, "asymmetry": 0.57, "isotope": "87Sr", "quadrupole_coupling_size_MHz": 35.7, "highest_NQR_line_MHz": 5.78}, "La": {"Vzz_1e21_V_per_m2": 8.26, "asymmetry": 0.0, "Vzz_axis": "along c", "isotope": "139La", "quadrupole_coupling_size_MHz": 41.1, "highest_NQR_line_MHz": 8.82}, "Pd": {"Vzz_1e21_V_per_m2": -8.81, "asymmetry": 0.97, "isotope": "105Pd", "quadrupole_coupling_size_MHz": 141, "highest_NQR_line_MHz": 37.4}}}, "structure": {"cell": {"a": 7.839, "c": 4.735}, "sites": [["Sr", "4g", 0.1648, 0.6648, 0], ["La", "2b", 0, 0, 0.5], ["Pd", "4h", 0.3729, 0.8729, 0.5]], "relaxed_in": "r²SCAN", "starting_structure": "a calculated one from the Alexandria database"}, "ground_state": {"method": "r²SCAN", "program": "our DFT code", "energy_above_hull_meV_per_atom": 93, "magnetic_order": "none"}, "notes_on_the_results": {"notes": ["At Sr and Pd, a coarser mesh of k-points may change the gradient by up to a quarter, or by 0.04 × 10²¹ V/m² where it is small.", "Where the asymmetry is near 1, Vzz's sign and axis say little."]}, "run_times": {"this_property": ["Our DFT code, r²SCAN single point with electric field gradients, 2 runs (10 atoms): 24 s (648 k-points) and 33 s (1,408 k-points) on 16 vCPUs (Intel Xeon)."]}}